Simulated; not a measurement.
{"formula": "NiCu2", "space_group": "Cmcm", "property": "orbital make-up of the electronic states", "method": {"name": "r²SCAN, with Löwdin's projections of the states", "program": "our DFT code", "known_error": "In our tests on 61 crystals, our DFT code and VASP agreed within 0.05 eV on a centre and 1 point on a share nine times in ten, but another choice of orbitals often changes a share by 10 to 60% of itself, and typically moves a centre by 0.1 eV, or by 0.3 for an early metal's d and 0.7 for a metal's p."}, "notes": ["Our DFT code projects the states on free atoms' orbitals, made orthogonal by Löwdin's method, and our own script averages over energy, so counts and shares are approximate.", "A shell's centre is the mean energy of the middle 80% of its filled states, over all its element's atoms, and its marks are the means around their 10% and 90% points. Its count includes its share of the bonds, so a formally empty shell has one too.", "Energies are from the Fermi level, and states are counted down to −12 eV. A shell may have gaps between its marks, so its centre is a mean and needn't be a level. Weight in a distant band can pull a mark far out, and the centre too.", "Densities of states are of both spins, and are converged to about 5%, except beside narrow peaks and in dips. Those at the Fermi level are averaged over about 0.1 eV, so beside a steep edge they take in its tail.", "The rest of the states lies in shells that aren't named, such as most elements' outer s, or in no orbital, as between the atoms. Most metals' empty p shells aren't projected on, so their neighbours' counts and shares take in part of that weight."], "caution": "The crystal's structure or ground state is in some doubt; see the notes after the results.", "structure": {"cell": {"a": 7.477, "b": 4.327, "c": 4.102}, "sites": [["Ni", "4c", 0, 0.1606, 0.25], ["Cu", "8g", 0.1652, 0.6661, 0.25]], "relaxed_in": "r²SCAN", "starting_structure": "a calculated one from the Alexandria database"}, "values": {"filled_shells": {"Ni 3d": {"electrons_per_atom": 9.0, "centre_eV": -1.44, "lower_mark_eV": -3.7, "upper_mark_eV": -0.4}, "Cu 3d": {"electrons_per_atom": 9.8, "centre_eV": -2.95, "lower_mark_eV": -4.4, "upper_mark_eV": -1.4}}, "states_at_the_fermi_level_per_eV_per_atom": 0.38, "mean_states_per_eV_per_atom_in_ranges_from_the_fermi_level": {"−1.5 to 0 eV": 1.69, "−0.3 to 0 eV": 0.61, "0 to 0.3 eV": 0.4, "0 to 1.5 eV": 0.35}, "shares_at_the_fermi_level_percent": {"Ni 3d": 56, "Cu 3d": 17, "the rest": 27}, "states_at_the_fermi_level_per_eV_per_atom_of_its_element": {"Ni 3d": 0.65, "Cu 3d": 0.095}}, "ground_state": {"method": "r²SCAN", "program": "our DFT code", "energy_above_hull_meV_per_atom": 47, "magnetic_order": "none"}, "notes_on_the_results": {"notes": ["Within 1.5 eV of the Fermi level the density of states, per eV and atom and averaged over about 0.1 eV, is highest (3.36) at −0.60 eV. It stays above half of that from −0.88 to −0.38 eV. Within 1.5 eV of the Fermi level it is lowest (0.27) at the upper end of that range.", "The remaining notes are on the crystal's structure and ground state.", "Another structure of this formula, one from Alexandria in space group P-3m1, lies 26 meV per atom below the crystal."]}, "run_times": {"this_property": ["Our DFT code, r²SCAN single point with density of states (6 atoms, 900 k-points, 5,184-point k-mesh for the density of states): 31 s on 16 vCPUs (Intel Xeon)."]}}